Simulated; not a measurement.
{"formula": "ZrTiN2", "space_group": "R-3m", "property": "thermal expansion", "method": {"name": "the quasi-harmonic approximation to first order (Grüneisen's relation), by finite displacements in r²SCAN", "program": "The DFT code for the forces and stresses, with our own scripts for the phonons and their sums", "known_error": "In our test of r²SCAN on 24 metals, mostly elements, the mean coefficient near 300 K was typically 10% from the measured one, and nine in ten were within 27%, while along an axis r²SCAN and PBEsol differed by up to 7 × 10⁻⁶/K in seven metals, and by 17 in a layered one."}, "notes": ["The phonons are frozen waves at 2 special wavevectors, in supercells of up to 16 atoms, with the crystal pulled and pushed by up to 0.8%.", "The modes and the stiffness are kept as at 0 K, so above 300 K a real crystal's coefficient usually rises further than these do.", "The full quasi-harmonic approximation, which lets the crystal soften as it swells and here, as a simplification, takes each frequency as a straight line in the strain, is no surer than the first order.", "In our test, a finer set of wavevectors typically moved the Grüneisen parameter of a group of modes by under 0.1, but by up to 0.4, and its mean frequency by up to 6%.", "The listed modes are at the volume of 0 K, and their Grüneisen parameters are for pressure from all sides. A single mode's is less sure than a group's, above all at a low frequency.", "In a metal the axes are much less sure than their mean.", "Left out are defects, melting and other changes of phase, and any anharmonicity beyond the modes' shift with strain.", "A mean coefficient is over the directions, and at one temperature unless a range is named. The bulk moduli are Reuss's bound. Those at 0 and 300 K are the static lattice's at those temperatures' volumes, so they have only the softening that comes from swelling. The modes are grouped by frequency, and their Grüneisen parameters are weighted by heat capacity. Those, the thermal pressures and any compliances are at the volume of 0 K with zero-point motion, and the mean coefficient is the thermal pressure over three times the modulus there.", "Wavevectors q are in the reciprocal axes of the conventional cell."], "caution": "The crystal's structure or ground state is in some doubt; see the notes after the results.", "values": {"mean_linear_expansion_at_300_K_1e-6_per_K": 7.4, "expansion_by_axis_at_300_K_1e-6_per_K": {"a": 7.6, "b": 7.6, "c": 7.1}, "thermal_pressure_by_axis_at_300_K_MPa_per_K": {"a": 5.8, "b": 5.8, "c": 5.9}, "compliances_at_0_K_per_TPa": {"S11 + S12": 2.18, "S13": -0.85, "S33": 2.85}, "mean_linear_expansion_by_temperature_1e-6_per_K": {"100 K": 2.9, "200 K": 5.9, "300 K": 7.4, "400 K": 8.2, "500 K": 8.6, "700 K": 9.1, "1000 K": 9.4, "1300 K": 9.5}, "mean_linear_expansion_from_300_to_1000_K_1e-6_per_K": 8.8, "fully_quasi_harmonic_expansion_at_300_K_1e-6_per_K": 7.7, "electrons_part_of_expansion_1e-6_per_K": 0.1, "mean_gruneisen_parameter_at_300_K": 1.94, "mean_frequency_by_half_of_the_modes_cm-1": {"lower": 202, "upper": 500}, "gruneisen_parameter_by_half_of_the_modes": {"lower": 2.0, "upper": 1.8}, "part_of_mean_expansion_by_half_of_the_modes_1e-6_per_K": {"lower": 4.6, "upper": 2.8}, "thermal_pressure_at_300_K_MPa_per_K": 5.8, "zero_point_swelling_percent_of_volume": 0.67, "volume_at_300_K_Å3_per_atom": 10.9, "density_at_300_K_g_per_cm3": 6.37, "static_bulk_modulus_GPa": 268, "bulk_modulus_at_0_K_GPa": 262, "bulk_modulus_at_300_K_GPa": 258, "heat_capacity_at_constant_pressure_at_300_K_J_per_K_mol_atoms": 19.9, "specific_heat_at_300_K_J_per_g_K": 0.477, "electrons_part_of_heat_capacity_J_per_K_mol_atoms": 0.3, "calculated_wavevectors": [{"at": "q = (0, 1/4, 5/4)", "percent_of_zone": 50.0, "modes_as_cm-1_and_gruneisen_parameter": [[142, 3.1], [161, 1.1], [168, 2.2], [203, 1.27], [237, 1.49], [260, 1.97], [468, 1.94], [480, 1.88], [490, 1.94], [504, 1.76], [508, 1.83], [539, 1.73]]}, {"at": "q = (1/4, 1/4, 3/4)", "percent_of_zone": 50.0, "modes_as_cm-1_and_gruneisen_parameter": [[143, 3.6], [175, 2.26], [207, 2.25], [237, 1.7], [242, 1.48], [250, 1.81], [471, 1.92], [484, 1.85], [496, 1.78], [513, 1.68], [518, 1.74], [532, 1.68]]}]}, "structure": {"cell": {"a": 3.129, "c": 15.261}, "sites": [["Zr", "3a", 0, 0, 0], ["Ti", "3b", 0, 0, 0.5], ["N", "6c", 0, 0, 0.2445]], "relaxed_in": "r²SCAN", "starting_structure": "a calculated one from the Materials Project"}, "ground_state": {"method": "r²SCAN", "program": "dft", "energy_above_hull_meV_per_atom": 60, "magnetic_order": "none"}, "notes_on_the_results": {"notes": ["The wavevectors were chosen by the learned potentials PET-OMAD and PET-MAD, which give 8.3 and 8.4 × 10⁻⁶/K for the mean coefficient at 300 K, on structures that the potentials relaxed and DFT didn't. In our tests such a set typically missed a denser one's mean coefficient by 1%, and one time in ten by 4%, and an axis by three times as much.", "No mode at these wavevectors has a negative Grüneisen parameter.", "In DFT the crystal has no imaginary mode at the wavevectors that were calculated for these numbers, near the volume that zero-point motion gives it. The electrons are smeared by 0.25 eV, which can hide an instability that comes from states near the Fermi level. The crystal is stable throughout the zone in the learned potentials PET-OMAD, PET-MAD and PET-OMat, on structures that the potentials relaxed and DFT didn't.", "A separate calculation of its harmonic spectrum, by frozen waves, found no imaginary mode at its own wavevectors.", "The remaining notes are on the crystal's structure and ground state.", "Learned potentials relaxed some other structures of this formula and put them higher, and DFT didn't calculate them, so one may still be lower."]}, "run_times": {"this_property": ["The learned potential PET-OMAD, relaxation, and quasi-harmonic phonons in supercells (4-atom unit cell): 50 s on 4 vCPUs (AMD EPYC).", "The learned potential PET-MAD, relaxation, and quasi-harmonic phonons in supercells (4-atom unit cell): 66 s on 4 vCPUs (AMD EPYC).", "The learned potential PET-OMat, relaxation, and quasi-harmonic phonons in supercells (4-atom unit cell): 50 s on 4 vCPUs (AMD EPYC).", "r²SCAN single point, 12 runs (4 atoms, 2,916 k-points): 10 to 18 s each on 4 vCPUs, summing to 2.6 min.", "r²SCAN single point, 40 runs (16 atoms): from 8 s to 29 s (both of those: 168 k-points) on 16 vCPUs, summing to 9.2 min.", "Together these used 2.8 vCPU-hours."]}}